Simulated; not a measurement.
{"title": "HCl splitting its H–Cl bond, from starts over Hf and O, on amorphous HfO₂ with 6.7 F per nm²", "sort": "an etchant's dissociation", "process": "chemical etching, by neutral molecules or atoms in a vacuum, with no ions, light or solvent", "equation": "the surface + HCl(g) → Cl (on 1 Hf) + H (on 1 O)", "notation": "A star marks an atom that is bound to the rest of the solid, a dot a dangling bond, and (g) one molecule or atom in the gas.", "surface": "amorphous HfO₂ with 6.7 F per nm².", "molecules": ["HCl, hydrogen chloride"], "series": [{"series": "A molecule parts over two of the surface's atoms (the proton's relay: none; the surface: amorphous HfO₂ with 6.7 F per nm²; the atoms to which its halves are drawn: Hf and O)", "what_changes": "the etchant", "here": "HCl"}, {"series": "A molecule parts over two of the surface's atoms (the etchant: HCl; the proton's relay: none; the atoms to which its halves are drawn: a cation and O)", "what_changes": "the surface and its site", "here": "amorphous HfO₂ with 6.7 F per nm²; Hf and O"}], "method": {"slab": "The slab was cut from a glass that the learned potential PET-MAD-S 1.6 quenched from the melt, and that r²SCAN+rVV10 relaxed to zero stress. Its lower part is held, and carries three split water molecules. That potential placed the water, and annealed the slab, and r²SCAN+rVV10 then chose among several forms. The top's F atoms took the places of the hydroxyls from four split water molecules. For this record DFT relaxed all but the 49 held atoms of the slab's 97 (Hf₂₈H₆O₅₅F₈), in a periodic cell of 11.05 by 10.82 Å at 92° (1.19 nm²) that is 25 Å high.", "dft": "Plane-wave PAW DFT, with a cutoff of 570 eV (around which the plane waves fade out), the Γ point alone, Gaussian smearing of 0.01 eV and a dipole correction. Each gas is one molecule in a box, at the same cutoff. Structures were converged on r²SCAN+rVV10's own forces, to 0.03 eV/Å unless a doubt says otherwise, by our optimiser, in which a learned potential only chooses the next point. Each energy is then a single point with a search for lower electronic states, magnetic ones included. The values in HSE06-D3(BJ), rev-vdW-DF2, RPBE and ωB97M-V are such single points on r²SCAN+rVV10's structures, and not those methods' own minima or saddles. RPBE has no dispersion term, so can put a state that dispersion binds, as it does a large adsorbed molecule, far too high.", "search": "Paths were searched with the potential PET-MAD (PET-MAD-S 1.6, learned from r²SCAN without spin), with D3(BJ) added. From 11 choices of reacting atoms it relaxed 106 poses with the bonds half made, tried to climb from 13 of them to saddles, and drove the bonds from 10 other starts, and found 18 paths, repeats included. The choices were of these sorts: over two atoms that aren't bonded; over two bonded atoms. One of the lowest paths was then tried in DFT. A lower path, or another reaction altogether, may exist. Any barrier between the gas and the path's start wasn't searched for in DFT. Beside those counts, a second search from 30 new starts, with another learned potential, offered DFT two further paths. DFT also relaxed an adsorbed form that an earlier search had met on this surface, for this step or another. That gave the adsorbed complex.", "zero_point_terms": "They are harmonic, from the vibrations of 11 atoms at and around the reacting bonds, with all the others held."}, "known_errors": ["This sort of step hasn't been checked against measurements. Where 17 saddles from the same search were set against experiments, mostly for small molecules on silicon and metals, r²SCAN+rVV10's energy from the gas was off by 0.38 eV on average (70% of their mean size), and too low in 16.", "In a random 44 steps with a whole barrier, a harder search from another seed moved that by a mean 0.04 eV (3%), and lowered no highest saddle by over 0.05 eV, but in two it found only a barrier 0.3 or 0.5 eV (5 or 48%) higher. Of eight with a partial or stray path, it lowered one by 1.05 eV (75% of those barriers' mean). Of 11 with no barrier, it gave a saddle in one. ", "Energies are electronic ones, extrapolated to no smearing, with no zero-point, thermal or entropy terms and no spin–orbit coupling. They hold for this slab and coverage, and the slab's size wasn't varied for this case."], "doubts": ["This is one patch of 1.2 nm² of one glass, whose sites differ from each other and from other patches'."], "reacting_bonds": {"mechanism_searched": "The molecule's Cl is drawn towards Hf, but may end elsewhere. Its H is drawn towards O, but may end elsewhere.", "site_and_mechanism": "over two bonded atoms", "bonds_to_break": ["Cl98–H99"], "pairs_that_the_search_drew_together": ["Hf73–Cl98", "O76–H99"]}, "outcome": "No barrier was found along this path. DFT followed it downhill to the reacted state. It starts 0.21 eV below the reactants apart, with the gas's nearest atom 3.1 Å from one of the surface's. The gas can also stay whole, as the adsorbed complex, and the barrier from that is unknown. The lowest product found is another form of Cl (on 1 Hf) + H (on 1 O).", "values": [{"quantity": "barrier from the path's start to its end", "definition": "No saddle was found, in r²SCAN+rVV10. The other methods didn't test that.", "eV": {"r²SCAN+rVV10": 0.0}}, {"quantity": "adsorption energy", "definition": "The energy of the adsorbed complex less that of the reactants apart. It's negative where the gas binds, before it reacts. Only places near the reacting sites were searched.", "eV": {"r²SCAN+rVV10": -0.71, "HSE06-D3(BJ)": -0.7, "rev-vdW-DF2": -0.58, "RPBE": -0.18, "ωB97M-V": -0.56}, "agreement": "The slab's 4 methods with dispersion agree on the sign, and span 0.15 eV, or 21% of r²SCAN+rVV10's value. RPBE, without dispersion, has the same sign as r²SCAN+rVV10.", "zero_point_term_to_add_eV": {"r²SCAN+rVV10": 0.05}}, {"quantity": "reaction energy", "definition": "The energy of the path's end less that of the reactants apart. It's negative where the step releases energy. The product is the minimum in which this path ends, and may not be the lowest.", "eV": {"r²SCAN+rVV10": -1.09, "HSE06-D3(BJ)": -1.14, "rev-vdW-DF2": -0.86, "RPBE": -0.42, "ωB97M-V": -1.07}, "agreement": "The slab's 4 methods with dispersion agree on the sign, and span 0.28 eV, or 26% of r²SCAN+rVV10's value. RPBE, without dispersion, has the same sign as r²SCAN+rVV10.", "zero_point_term_to_add_eV": {"r²SCAN+rVV10": 0.14}}, {"quantity": "reaction energy to the lowest product found", "definition": "The energy of the same bond's splitting, to the lowest product found, which a separate search for this surface's adsorbed forms had reached, and DFT relaxed again here. No path to that product was calculated. This case's series take this value. In it Hf73 is bonded to O63, O59, O76, F77, O66 and Cl98; O75 is bonded to H99, Hf60, Hf79 and Hf64; Cl98 is bonded to Hf73; H99 is bonded to O75.", "eV": {"r²SCAN+rVV10": -1.43, "HSE06-D3(BJ)": -1.5, "rev-vdW-DF2": -1.15, "RPBE": -0.68, "ωB97M-V": -1.41}, "agreement": "The slab's 4 methods with dispersion agree on the sign, and span 0.35 eV, or 24% of r²SCAN+rVV10's value. RPBE, without dispersion, has the same sign as r²SCAN+rVV10."}], "states": {"about": "All of these are r²SCAN+rVV10's, unless a key names another method. An atom's number is its place in the cell, and a bonded neighbour is any atom within about 1.3 times the sum of the covalent radii, which at a saddle can be a mere contact. Energies count from the surface before the step, with any arriving gas far away. Stiff vibrations are the harmonic ones above 1300 cm⁻¹, of the atoms around the reacting bonds alone. A slab's gap and edges are those of the whole thin slab at its k-points, surface states and underside included, so they aren't the material's own. Where a molecule has no bound empty level, its LUMO is a state of its box. The dipole is the whole cell's, and is positive where its positive end is on top.", "in_order": [{"state": "the surface before the step", "is": "a minimum", "bonded_neighbours_Å": {"Hf73": "O59 1.94, O63 2.03, O76 2.10, O66 2.18, O67 2.43, F77 2.05", "O76": "Hf69 2.08, Hf73 2.10, Hf60 2.14"}, "bader_charges_e": {"Hf73": 2.7, "O76": -1.35}, "gap_eV": {"r²SCAN+rVV10": 4.34, "HSE06-D3(BJ)": 5.45}, "band_edges_from_the_vacuum_eV": {"r²SCAN+rVV10": {"highest_filled": -7.09, "lowest_empty": -2.74}, "HSE06-D3(BJ)": {"highest_filled": -7.78, "lowest_empty": -2.33}}, "dipole_e_Å": -0.4}, {"state": "the arriving gas", "is": "a molecule of HCl", "lengths_Å": {"Cl98–H99": 1.28}, "stiff_vibrations_per_cm": [2973], "bonded_neighbours_Å": {"Cl98": "H99 1.28", "H99": "Cl98 1.28"}, "bader_charges_e": {"Cl98": -0.29, "H99": 0.29}, "homo_lumo_gap_eV": {"r²SCAN+rVV10": 7.77, "HSE06-D3(BJ)": 8.29}}, {"state": "the adsorbed complex", "is": "a minimum off the path, the lowest that was found with the gas whole, which may lie at another site", "energy_eV": -0.71, "lengths_Å": {"Cl98–H99": 1.39, "Cl98–Hf74": 2.68, "H99–F77": 1.36}, "stiff_vibrations_per_cm": [1719], "bonded_neighbours_Å": {"Hf74": "O51 1.96, O66 2.04, O58 2.04, F72 2.19, F82 2.20, F95 2.22, Cl98 2.68", "F77": "Hf73 2.02", "Cl98": "H99 1.39, Hf74 2.68", "H99": "Cl98 1.39"}, "bader_charges_e": {"Hf74": 2.74, "F77": -0.75, "Cl98": -0.49, "H99": 0.51, "sum over the atoms from the gas": 0.02}, "gap_eV": {"r²SCAN+rVV10": 4.38, "HSE06-D3(BJ)": 5.48}, "dipole_e_Å": -0.49, "other_bonds_since_the_reactants": "Hf74–Cl98 formed, and Hf74–F77 parted"}, {"state": "the path's start", "is": "no minimum, but the point from which DFT's free relaxation began, as the potential's search placed it", "energy_eV": -0.21, "lengths_Å": {"Cl98–H99": 1.28, "Hf73–Cl98": 3.96, "O76–H99": 3.14}}, {"state": "the path's end", "is": "a minimum", "energy_eV": -1.09, "lengths_Å": {"Cl98–H99": 2.18, "Hf73–Cl98": 2.49, "O76–H99": 0.98}, "stiff_vibrations_per_cm": [3477], "bonded_neighbours_Å": {"Hf73": "O63 2.02, O59 2.04, O66 2.04, O76 2.38, F77 2.11, Cl98 2.49", "O76": "H99 0.98, Hf69 2.19, Hf60 2.21, Hf73 2.38", "Cl98": "Hf73 2.49", "H99": "O76 0.98"}, "bader_charges_e": {"Hf73": 2.7, "O76": -1.36, "Cl98": -0.71, "H99": 0.63, "sum over the atoms from the gas": -0.08}, "gap_eV": {"r²SCAN+rVV10": 4.46, "HSE06-D3(BJ)": 5.58}, "dipole_e_Å": -0.66}]}, "structures": {"about": "Positions in Å of the reacting groups and the atoms that hold them, with the vacuum along +z. The minima and saddles are r²SCAN+rVV10's. The slab is periodic in its plane, so two bonded atoms may be printed a cell apart.", "the path's start": "O59 7.00 -0.36 13.54; Hf60 10.72 1.06 14.00; O63 8.79 1.77 14.36; O66 6.40 1.91 14.98; O67 8.16 -2.15 14.93; Hf69 10.42 -2.21 14.78; Hf73 7.77 0.24 15.22; O76 9.81 -0.31 15.38; F77 6.33 0.18 16.71; Cl98 8.91 0.38 19.01; H99 10.06 0.29 18.45", "the path's end": "O59 6.96 -0.38 13.67; Hf60 10.73 1.08 13.96; O63 8.78 1.77 14.33; O66 6.37 1.99 15.02; O67 8.28 -2.21 14.92; Hf69 10.45 -2.32 14.74; Hf73 7.67 0.45 15.39; O76 9.92 -0.33 15.47; F77 5.99 0.16 16.63; Cl98 8.64 1.09 17.59; H99 10.06 -0.04 16.39"}, "run_times": ["search for the step's paths with the learned potential PET-MAD and D3(BJ) (99 atoms): 1,650 s on 16 vCPUs (Intel Xeon).", "starts for a second search with the learned potential PET-MAD and D3(BJ) (99 atoms): 194 s on 8 vCPUs (Intel Xeon).", "searches for saddles and their ends with a learned potential, and not DFT (99 atoms): 26 s on one shared H100.", "single points on a second search's paths with the learned potential PET-MAD and D3(BJ) (99 atoms): 172 s on 4 vCPUs (AMD EPYC).", "r²SCAN+rVV10 relaxation, with the learned potential PET-MAD choosing the steps, 8 runs (97 to 99 atoms): 63 to 145 s each on 16 vCPUs (AMD EPYC, AMD EPYC 9755, Intel Xeon, Intel Xeon 6975P-C).", "r²SCAN+rVV10 single point, with a search for lower electronic states, 10 runs (97 to 99 atoms): 111 to 201 s each on 16 vCPUs (AMD EPYC, AMD EPYC 9755, Intel Xeon, Intel Xeon 6975P-C).", "r²SCAN+rVV10 relaxation of a molecule in the DFT code, with the learned potential PET-MAD choosing the steps (2 atoms): 14 s on 8 vCPUs (AMD EPYC).", "r²SCAN+rVV10 single point of a molecule in the DFT code, with a search for lower electronic states (2 atoms): 14 s on 8 vCPUs (AMD EPYC).", "r²SCAN+rVV10 search for saddles and their ends in the DFT code, with the learned potential PET-MAD choosing the steps (99 atoms): 270 s on 16 vCPUs (AMD EPYC).", "rev-vdW-DF2 single point, with a search for lower electronic states, 2 runs (97 to 99 atoms): 111 to 174 s each on 16 vCPUs (AMD EPYC 9755, Intel Xeon).", "RPBE single point, with a search for lower electronic states, 2 runs (97 to 99 atoms): 49 to 85 s each on 16 vCPUs (AMD EPYC, AMD EPYC 9755).", "HSE06-D3(BJ) single point, with a search for lower electronic states (99 atoms): 18 s on one H100.", "ωB97M-V single point, with a search for lower electronic states (99 atoms): 52 s on one H100.", "rev-vdW-DF2 single point of a molecule in the DFT code, with a search for lower electronic states (2 atoms): 11 s on 8 vCPUs (AMD EPYC).", "RPBE single point of a molecule in the DFT code, with a search for lower electronic states (2 atoms): 6 s on 8 vCPUs (AMD EPYC).", "HSE06-D3(BJ) single point of a molecule in the DFT code, with a search for lower electronic states (2 atoms): 11 s on 8 vCPUs (AMD EPYC).", "ωB97M-V single point of a molecule in the DFT code, with a search for lower electronic states (2 atoms): 27 s on 8 vCPUs (AMD EPYC).", "HSE06-D3(BJ) single point, with a search for lower electronic states (97 atoms): 19 s on one H200.", "ωB97M-V single point, with a search for lower electronic states (97 atoms): 46 s on one H200.", "rev-vdW-DF2 single points on 2 structures in the DFT code, with a search for lower electronic states (99 atoms): 205 s on 16 vCPUs (AMD EPYC 9755).", "RPBE single points on 2 structures in the DFT code, with a search for lower electronic states (99 atoms): 130 s on 16 vCPUs (AMD EPYC 9755).", "HSE06-D3(BJ) single points on 2 structures in the DFT code, with a search for lower electronic states (99 atoms): 37 s on one H100.", "ωB97M-V single points on 2 structures in the DFT code, with a search for lower electronic states (99 atoms): 97 s on one H100.", "r²SCAN+rVV10 force constants by finite differences in the DFT code, 3 runs (97 to 99 atoms): 500 to 1,210 s each on 16 vCPUs (AMD EPYC, AMD EPYC 9755).", "r²SCAN+rVV10 force constants by finite differences in the DFT code (2 atoms): 23 s on 8 vCPUs (AMD EPYC)."]}